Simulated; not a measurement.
{"formula": "Zn3TeSe2", "space_group": "Cc", "property": "point defect", "of": {"defect": "Li on Zn's site", "site": ["Zn", "4a", 0.0215, 0.2409, 0.5016]}, "method": {"name": "DD-RSH-CAM supercell at one k-point, with the atoms held where r²SCAN+rVV10 left them after a search in PBEsol, and corrected for its size", "program": "VASP 6.6.1, with our DFT code for the band gap and the permittivities, and pydefect 0.10.1 for the correction", "known_error": "Four deep acceptors' levels were 0.4 to 1.2 eV deeper than measured."}, "notes": ["Only the nearest neighbours are listed, so longer bonds may be left out.", "A shallow level's depth isn't the hybrid's own, since the model takes its mass and permittivity from the study in r²SCAN.", "The remaining notes are on the crystal's structure and ground state.", "The gap in r²SCAN+rVV10 is typically 20 to 30% too narrow, by our tests.", "With spin–orbit coupling a gap in r²SCAN+rVV10 is usually too narrow, so it needn't be nearer the real one than the gap without."], "caution": "Some of these results are doubtful; see the notes after them.", "values": {"host_band_gap_eV": 2.81, "stable_charges": [0, -1], "transition_levels": [{"charges": "0/-1", "above_valence_band_eV": 0.06, "below_conduction_band_eV": 2.75, "kind": "shallow acceptor"}]}, "structure": {"cell": {"a": 7.088, "b": 12.278, "c": 7.086, "beta": 109.43}, "sites": [["Zn", "4a", 0, 0.0824, 0], ["Zn", "4a", 0.0215, 0.2409, 0.5016], ["Zn", "4a", 0.0264, 0.4066, 0.0202], ["Te", "4a", 0.3911, 0.0853, 0.1315], ["Se", "4a", 0.39, 0.2541, 0.6326], ["Se", "4a", 0.3912, 0.4172, 0.1319]], "relaxed_in": "r²SCAN+rVV10", "starting_structure": "a calculated one from the Alexandria database"}, "ground_state": {"method": "r²SCAN+rVV10", "program": "our DFT code", "energy_above_hull_meV_per_atom": 14, "magnetic_order": "none"}, "notes_on_the_results": {"notes": ["Charges from +1 to −1 were calculated, in a supercell of 48 atoms whose images lie 10.8 Å apart. There, at one mean-value k-point, away from Γ, VASP relaxed ten defect structures with PBEsol, and then, with r²SCAN+rVV10, the best at each charge that the defect held. A relaxation stops, often at its first step in the second functional, once it is predicted to gain under 4 meV more in the first or 8 meV in the second, and that gain is counted. One that runs out of steps may have up to 50 meV left. The size correction (after Kumagai and Oba) uses a static permittivity of 9.8. Of three sites it is on the one that is lowest at a charge of −1, by 0.05 and 0.16 eV in PBEsol. Its other charges were started only there, and on another site its levels may differ.", "VASP then ran DD-RSH-CAM on two of the defect's structures and on the perfect cell, with the atoms held. Those are the states that were stable in r²SCAN or might become so, and the hybrid hasn't tested any other charge. The valence-band top is the perfect cell's highest level, moved by r²SCAN's step from its k-point to the true top, and the gap of 2.8 eV is DD-RSH-CAM's by our DFT code. These values leave out spin–orbit coupling, which narrows the ground state's gap by 0.16 eV. DD-RSH-CAM's share of exact exchange falls from 100% at short range to 14% at long range, which is the inverse of the crystal's electronic permittivity, and is half way between at 0.4 Å.", "As the Fermi level rises through the gap, the defect's charge goes from 0 to −1. (0/−1) is shallow: no deeper state of its hole was found, and a hydrogen-like model with a calculated band mass of 0.41 free-electron masses binds it by roughly 0.058 eV. No positive state was found to be stable in the gap.", "Counting from the valence-band top, the study from r²SCAN+rVV10's energies, in HSE06's gap of 2.3 eV, has (0/−1) shallow, about 0.058 eV from the valence-band top by a hydrogen-like model.", "At a charge of −1, it has 3 Se at 2.48 Å and 1 Te at 2.67 Å, where Zn had 3 Se at 2.46 Å and 1 Te at 2.61 Å.", "In DD-RSH-CAM some of the charge is in a band at a charge of 0, so that state is left out.", "These further numbers aren't settled. A state at a charge of 0 isn't counted, since some of the charge is in a band. If it is counted, then by DD-RSH-CAM's own states, at 0 and −1, (0/−1) lies 0.39 eV above the valence-band top. The energy of so spread a hole depends on the cell. At its one k-point, the perfect crystal's highest filled level lies 0.09 eV below the valence-band top, and the hole gains up to 0.25 eV by exchange with itself."]}, "run_times": {"this_property": ["Our DFT code, r²SCAN DFPT permittivity and Born charges with their ground state (12 atoms, 60 k-points, 6×6×6 k-mesh for the density and further k-points of its own for the field's response): 2.1 min on 16 vCPUs (AMD EPYC).", "Our DFT code, RPA@r²SCAN dielectric matrix at one q-point with its ground state (12 atoms, 3 k-points, 1,213 empty bands, 150 eV screening cutoff): 32 s on 16 vCPUs (AMD EPYC).", "Our DFT code, DD-RSH-CAM single point (12 atoms, 36 k-points): 2.2 min on 16 vCPUs (AMD EPYC).", "Our DFT code, r²SCAN single point (12 atoms, 36 k-points): 19 s on 4 vCPUs (Intel Xeon Platinum 8259CL).", "Our DFT code, r²SCAN single point (12 atoms, 135 k-points): 13 s on 16 vCPUs (Intel Xeon).", "Our DFT code, r²SCAN single point with band energies (12 atoms, 36 k-points, bands at 64 k-points): 9 s on 16 vCPUs (AMD EPYC).", "Our DFT code, r²SCAN single point with band energies, 2 runs (12 atoms): 10 s (36 k-points, bands at 5 k-points) and 36 s (4×4×4 k-mesh, bands at 4 k-points) on 4 vCPUs.", "Our DFT code, HSE06 single point (12 atoms, 36 k-points): 76 s on 16 vCPUs (AMD EPYC).", "Our DFT code, r²SCAN DFPT Γ-point phonons, permittivity and Born charges with their ground state (12 atoms, 60 k-points, 6×6×6 k-mesh for the density and further k-points of its own for the field's response): 10 s on one H100 GPU.", "pydefect, finite-size charge corrections, 10 runs: 2 to 3 s each on 4 vCPUs (AMD EPYC), summing to 22 s.", "Its runs, timed or not, include those on the perfect crystal, and the semilocal search for the defect's structures."]}}